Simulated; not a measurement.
{"formula": "Ca2FeIr3Si4", "space_group": "P-4m2", "property": "Bader charges", "method": {"name": "r²SCAN, with Bader's analysis of the density", "program": "our DFT code", "known_error": "In our tests on over 100 crystals, our DFT code's and VASP's mean charges of an element differed by 0.01 e in the median, and by about 0.3 e at most, in perchlorates, where our DFT code's match a calculation with all the electrons."}, "notes": ["Sites are numbered by element in the order of the structure's list, and are given only where an element's atoms differ by 0.05 e or more.", "A Bader charge is not an oxidation state: in a salt it's usually smaller, and in an alloy it also counts how the atoms share the space.", "Our own script averages the atoms' charges, and gives any maximum of the density on a bond between two like atoms of a non-metal or metalloid to those atoms.", "Electrons between the atoms, as in an electride, count as an atom's unless the density has a maximum there.", "The values leave out spin–orbit coupling.", "The remaining notes are on the crystal's structure and ground state.", "r²SCAN puts the magnetic metals Cr, Fe and Co too low in energy beside many of their compounds, so one that has been made can seem unstable, most of all where that element is among its competing phases.", "r²SCAN can give a metal moments that are too large, or that the real one lacks, and can choose the wrong order."], "caution": "The crystal's structure or ground state is in some doubt; see the notes after the results.", "structure": {"cell": {"a": 4.076, "c": 9.97}, "sites": [["Ca", "2g", 0, 0.5, 0.2486], ["Fe", "1a", 0, 0, 0], ["Ir", "1b", 0.5, 0.5, 0], ["Ir", "2g", 0, 0.5, 0.6285], ["Si", "1c", 0.5, 0.5, 0.5], ["Si", "1d", 0, 0, 0.5], ["Si", "2g", 0, 0.5, 0.8756]], "relaxed_in": "r²SCAN", "starting_structure": "a calculated one from the Alexandria database"}, "values": {"mean_charges_e": {"Ca": 1.42, "Fe": 0.07, "Ir": -2.17, "Si": 0.9}, "charges_of_unlike_sites_e": {"Ir1": -1.93, "Ir2": -2.29, "Si1": 1.28, "Si2": 1.32, "Si3": 0.5}, "mean_basin_volumes_Å3": {"Ca": 12.4, "Fe": 13.7, "Ir": 26.0, "Si": 12.2}}, "ground_state": {"method": "r²SCAN", "program": "our DFT code", "energy_above_hull_meV_per_atom": 81, "magnetic_order": "antiferromagnetic"}, "notes_on_the_results": {"notes": ["The remaining notes are on the crystal's structure and ground state.", "In its magnetic order, a distortion strains the crystal by up to 0.6% and shifts atoms by up to 0.02 Å, which is averaged out in the structure that is given."]}, "run_times": {"this_property": ["Our DFT code, r²SCAN single point with Bader charges (20 atoms, 280 k-points, spin-polarised): 3.1 min on 16 vCPUs (Intel Xeon)."]}}